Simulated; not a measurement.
{"film": "NbSi2", "face": "NbSi₂(10-12)", "precursor": "NbI5", "co_reactants": ["SiH3N(CH3)2"], "about": "A calculated cycle of thermal atomic layer deposition (ALD), in growth on one face of the film itself, so it says nothing of nucleation on another material. Its values are calculated, and use a measurement only where they say so. The precursor and the process may never have been tried, and volatility wasn't calculated. * marks an adsorbed species, (g) a gas and (s) a solid. Formulas show which atoms are joined, and no multiple bonds.", "caveat": "In rev-vdW-DF2's tests of this slab with Cl, CO and an adatom, a finer k-mesh than the energies' moved an energy of adsorption by up to 0.006 eV (0.5%), a wider cell (where the site was the same) by 0.01 eV (1.0%), and more held layers by 0.03 eV (2.5%), where the percentages are of those energies' mean size.", "series": ["Thermal ALD on NbSi₂(10-12) with SiH3N(CH3)2, in which the metal's precursor changes", "Thermal ALD on NbSi₂(10-12) from NbI5, in which the co-reactant changes", "Thermal ALD from NbI5 and SiH3N(CH3)2, in which the film or its face changes"], "conditions": "NbI5 at 10 Pa for 2 s, then SiH3N(CH3)2 at 100 Pa for 10 s, each followed by 5 s in vacuum.", "method": {"slab": "The slab was cut from the crystal at rev-vdW-DF2's lattice (a = 4.810, c = 6.607 Å), and is 7.6 Å thick, with its lowest 52% of atoms held and Si outermost. In rev-vdW-DF2 it had the lowest surface energy, by only 1 to 3%, of 24 endings of 6 low-index faces that aren't polar, each in its smallest cell, at chemical potentials midway between those of the film's equilibria with its two neighbouring solids.", "dft": "Plane-wave PAW DFT in our DFT code. Each adsorbed fragment and each step was calculated alone on a slab about 11 to 14 Å wide. Learned potentials proposed poses and paths, and rev-vdW-DF2 gave the structures and the adsorbates' harmonic vibrations. r²SCAN+rVV10, optB88-vdW and RPBE are single points on those. optB88-vdW is close kin to rev-vdW-DF2, so their agreement shows little. RPBE has no dispersion, and can leave a molecule unbound on those structures, which acts as a false barrier to its landing, so its kinetics means little for bulky precursors.", "network": "The steps were listed by rule: the loss of each ligand, the scissions of small fragments, chosen transfers of H and of ligands, and the ways to volatile products. A step outside that list may be faster. A metal complex or silane that any of our cycles doses is taken only in the pose in which it lands, even where a step makes it on the face. Some have a form that is lower by 0.2 to about 2 eV, so such a step can be far too slow. A larger ligand breaks down only by the one or two routes that a rough search with the learned potential PET-MAD found easiest, and takes H in one order. That choice matters: for one Ru precursor, adding other cycles' carbon fragments cut the growth 7 to 600 times, and the precursor's own deposition thousands of times.", "rates": "Harmonic transition-state theory, on the adsorbates' own modes less a saddle's lowest, with those under 50 cm⁻¹ raised to that, and ideal gases with their full entropy. There's no tunnelling, and equivalent paths count once. Diffusion and a molecule's landing in its adsorbed state are assumed to have no barrier. An atom joins or leaves a solid, with no barrier, as a bare adatom. On a flat face a lone one usually lies well above the solid, so the last ligand may leave more easily at a real step or island. A metal atom can also do so with one of the face's O, as at a kink, and in a further run with one halogen. Either can give etching, which may or may not be real. Where DFT's layers of a compound film's own elements, or of Al or Zn, gather into islands, atoms also pass straight between those and the solids, which can speed etching as well as growth, though a step's values are a lone adatom's. Other atoms first have to leave theirs.", "simulation": "Our own mean-field rate equations, with 15 sites a nm² and nothing fitted to measurements, ran from the clean face for up to 100 cycles. Residues can go on building up for thousands, so even a growth that isn't marked as still changing may later fall, or stop. By-products never return, one with a metal, Si or B but no C or H leaves no faster than its vapour pressure in that functional allows (where it isn't also a reactant, and the calculated solids and 100 Pa of O2 can make it up; RPBE's is often many powers of ten above the others', and can give false etching), and the face keeps its structure. In a cycle, residues stay on top and block the face, and a solid that their chemical potentials favour is only noted. The precursor was also run by itself, on the steps that all its cycles on this face share, and once more with its metal's carbides, nitrides, oxides and phosphides free to grow and one atomic layer of the film within reach. Any carbon of its own can also become graphite, with no barrier, in a third such run, and in no other. In those three its own O, and its N except on a nitride, are crowded as its other fragments are. No other solid has a surface of its own, so the model can miss the growth of an oxide that ends a real window. The cycles ended sooner only where they repeated exactly, or were very slow to integrate. Any others are marked as still changing if their deposit varied by over 5% plus 0.005 atoms a nm² in the last 30, unless they swing. A swing's mean can depend on the time steps. The metal and each calculated compound of the film's two elements can grow, with no barrier to nucleation or to mixing, though a bare metal atom reaches a compound only through its pure solid, and one atomic layer of the earlier film can react in each cycle, or in the whole of a reactant's run by itself. Many windows rest on that depth. Si or B that nothing takes up stays adsorbed, so its dose limits itself by assumption. Bare foreign adatoms that are under 1e-20 a site name no solid, unless the face also holds islands of them, or bare carbon chains.", "crowding": "A fragment's binding weakens as in DFT's layers of it, or of one with the same two or more atoms other than H, and steeply beyond the densest, which a small cell can make too sharp for a large ligand. Any other, and NH3, is raised by the layer's spreading pressure times its van der Waals footprint, and if it's volatile by at most its binding. Any attraction in DFT's layers is left out, unless single atoms gather into islands. A gas with a calculated vapour pressure counts as volatile above 1e-4 Pa, a sharp switch that can itself start or stop the growth. Only this cycle's own layers lend their curves, so another cycle on this face may crowd the same fragment differently. A molecule that may lie on top of the layer takes almost no room, so one that evaporates slowly can pile up past a layer. A metal complex's saddle is raised as its reactants are, and any other by the mean of its two sides. There are no hydrogen bonds between unlike species, so NH3 and H2O are hindered too much. In 5678 of our rev-vdW-DF2 calculations of a fragment or a saddle in a layer of another, made after this rule was chosen, the mean rise was 0.52 eV, and 0.80 eV by this rule, whose mean error was 0.50 eV (77% of the rises' mean size). 40% of those layers were of O, CO, Cl or F, and 75% on pure metals. A full layer can jam, since a step's products need their whole size in it, which can give a false lack of growth. Growth can be very sensitive to those sizes: making one residue 7% smaller cut one cycle's a hundredfold, and giving fragments that differ only in H their own sizes, in place of one, moved some onsets by over 200 K, in several functionals alike. The model also assumes that H crowds only H, that bare metal atoms crowd only each other, that a co-reactant's own O, N, halogen, Si, B, Al or Zn species crowd only each other (but for O beside a halide or oxide precursor), and that all the rest crowd each other. In DFT's layers those groups do crowd each other. The assumption stands in for a real layer's defects and for reactions on top of it, so the groups' amounts can add up to more than a real face holds. One further run has a single group. Where a layer was calculated in two cells, and its lone fragment binds more strongly in the wider one than in the narrower, that gain is left out, as is any smaller repulsion."}, "checks_against_measurements": ["This model missed our pass mark against published processes (70% of each outcome right, and temperatures within 50 K, better than guessing their median and 75% in order). So did an earlier version, whose cases guided its changes. It ran at its own doses, on flat faces, and is fitted to no case, but wasn't built blind to any. Growth counted, self-limited or not, at any temperature that the paper tried, unless one foreign solid stayed favoured. The figures are rev-vdW-DF2's. Its new cases are too few for a pass. Of 6 processes that grew the metal, it grew it in 3, but all of those are just old cases with one more dose. In 6 that grew an oxide or a nitride, it grew no metal, but nothing else either. For 7 precursors, its temperatures of decomposition were a mean 219 K from the published ones (42% of the absolute temperature; +162 K with its sign), or 120 K (23%; +40 K) if their carbon can become graphite, against 85 K for guessing their median. Many of the published ones are only upper bounds, and one is disputed. On the old cases, which are no test of the changes, it grew the metal in 19 of the 24 that did (RPBE in 4, and rev-vdW-DF2 in 2 if every adsorbate crowds every other), and wrongly in 3 of the 11 that didn't. It was off by 78 K (16%; +58 K) in 18 lowest reported temperatures of growth, against 47 K for guessing, and by 267 K (50%; +255 K) in 8 of decomposition, or 126 K (24%; +37 K) with graphite, against 86 K. Temperatures outside 50 to 650 °C count as those ends, and without graphite 9 of the 15 precursors didn't decompose below 650 °C. Most of the processes that grew the metal burn the ligands of Ru, Rh or Ir, and none confirms the model's growth from a chloride, or of a silicide or an aluminide.", "Against the tabulated enthalpies of 26 whole reactions of 12 precursors (halides, carbonyls and RuO₄), for each molecule of precursor, the mean absolute error was 1.57 eV (47% of the mean size) in rev-vdW-DF2, 1.59 (47%) in r²SCAN+rVV10, 1.94 (57%) in optB88-vdW and 1.76 (52%) in RPBE. Every one was too far uphill in every method, so the methods' spread doesn't show this error. VASP repeated three of them in all but RPBE, and was a further 0.05 to 0.36 eV uphill (2% to 13% of the error). In rev-vdW-DF2, 93 differences between them of over 0.3 eV (5.1 on average) were 15% off, and 95% had the right sign. So rev-vdW-DF2 missed our pass mark (0.5 eV and 15%). For 3 that burn two precursors' ligands, the mean absolute error was 5.53 eV (8.9% of the mean size) in rev-vdW-DF2, 4.46 (7.1%) in r²SCAN+rVV10, 5.67 (9.1%) in optB88-vdW and 4.88 (7.8%) in RPBE. So rev-vdW-DF2 missed our pass mark (the same).", "Against 15 barriers of small molecules on Ru, Rh, Ir and NiAl, derived from measurements (three are those of functionals that match molecular beams, one of them RPBE), the mean absolute error was 0.41 eV (46% of the mean size) in rev-vdW-DF2, 0.50 (55%) in r²SCAN+rVV10, 0.35 (39%) in optB88-vdW and 0.16 (18%) in RPBE. On average rev-vdW-DF2 put the 7 from the gas 0.56 eV (77%) too low, the 5 splittings on the surface 0.29 eV (31%) too low and the 3 recombinations 0.28 eV (22%) too high. In rev-vdW-DF2, 29 differences between them of over 0.2 eV (0.87 on average) were 58% off, and 86% had the right sign. So rev-vdW-DF2 missed our pass mark (0.2 eV and 25%, with differences under 50% off and 85% right in sign). RPBE met it. Trends between faces are barely tested. No measured case had a halogen, a precursor or a large ligand, or was on Mo or a silicide.", "Against 9 binding energies of H, O and small molecules on Ru, Rh and Ir, derived from measurements, the mean absolute error was 0.33 eV (29% of the mean size) in rev-vdW-DF2, 0.49 (43%) in r²SCAN+rVV10, 0.33 (29%) in optB88-vdW and 0.29 (25%) in RPBE. In rev-vdW-DF2, all of them were too strong. RPBE's error is mostly that of NH₃ and two alkanes, which it binds too weakly or not at all. In rev-vdW-DF2, 7 differences between them of over 0.2 eV (0.61 on average) were 25% off, and 100% had the right sign. So rev-vdW-DF2 missed our pass mark (0.2 eV and 25%, with differences under 50% off and 85% right in sign). Trends between faces are barely tested. No measured case had a halogen, a precursor or a large ligand, or was on Mo or a compound."], "this_network": {"fragments": 70, "steps": {"with a saddle": 107, "with no saddle on their lowest proposed path": 2, "with an estimated top": 4}, "layers": 16}, "how_steps_are_given": "All are for the bare face, and count from reactants that lie apart, so crowding changes them. A rate is the constant times each reactant's coverage, and a landing's is for one site at its dose's pressure. The lists of fastest steps rank only scissions, chosen transfers and desorption, and not additions or most other reverse steps, which may be faster.", "cycle": {"simulation": "rev-vdW-DF2's at 400 °C", "outcome": "etching, with solid C favoured; a dose converts or removes nearly all of the main solid within reach, so the amounts may depend on that assumed depth", "route": "A closed route for one unit of film, which doesn't run at any useful rate. It's pieced together from the commonest steps in any of that simulation's cycles, with a preference for taking up a co-reactant and for ordinary by-products.", "net": {"reaction": "NbI5(g) + 13/4 SiH3N(CH3)2(g) → NbSi2(s) + 5/4 SiI4(g) + 13/4 CH3NCH2(g) + 13/2 H2(g)", "electronic energy, and free energy at 200, 300 and 400 °C with each gas at 1 bar, in eV": {"rev-vdW-DF2": [2.75, -1.83, -2.63, -3.43], "r²SCAN+rVV10": [3.35, -1.24, -2.03, -2.83], "optB88-vdW": [3.36, -1.23, -2.02, -2.83], "RPBE": [2.42, -2.16, -2.96, -3.76]}, "by_other_methods": {"about": "Enthalpy at 298 K, partly from measurement. The gases and the solid's free atoms are in each method, in Gaussians, with rev-vdW-DF2's vibrations. The atoms condense by their elements' measured enthalpies of sublimation (CRC Handbook, 2000), and a compound forms from its elements in rev-vdW-DF2. It has no spin–orbit coupling, whose lowering of a heavy atom would put deposition further downhill. No rate or simulation uses it. Against the tabulated enthalpies of 12 reductions of gaseous halides and oxides by H₂, the mean absolute error was 0.46 eV (20% of the mean size) in ωB97M-V, 0.55 (23%) in ωB97M(2) and 0.35 (15%) in CCSD(T). So ωB97M-V missed our pass mark (0.5 eV and 15%). On the 26 reactions by which the slabs' methods were checked, the mean absolute error was 0.72 eV (21% of the mean size) in ωB97M-V, 0.85 (25%) in ωB97M(2) and 0.32 (9.4%) in CCSD(T). On the 3 that burn ligands, the mean absolute error was 1.68 eV (2.7% of the mean size) in ωB97M-V, 1.68 (2.7%) in ωB97M(2) and 0.32 (2.1%) in CCSD(T) (on the 1 that gave a value). No scored case had Rh or Ir.", "enthalpy_at_25_°C_eV": {"CCSD(T)": 1.51, "ωB97M-V": 1.16, "ωB97M(2)": 1.98}}}, "doses": [{"dose": "NbI5", "sum": "NbI5(g) + 13/4 Si* → NbSi2(s) + 5/4 SiI4(g)", "steps": [{"step": "NbI5(g) → NbI5*", "rev-vdW-DF2": [-3.54, 0.0, 3.5, 3.4, 3.4], "r²SCAN+rVV10": [-3.62, 0.0, 3.5, 3.4, 3.4], "optB88-vdW": [-3.32, 0.0, 3.5, 3.4, 3.4], "RPBE": [-1.53, 0.0, 3.5, 3.4, 3.4]}, {"step": "NbI5* → NbI4* + I*, with no saddle by assumption", "note": "Many starts of NbI5* fell apart as they relaxed on the learned potential PET-MAD, so the simulation lets it split and rejoin with no saddle, beside any path that has one. DFT didn't test that.", "reaction_energy_eV": {"rev-vdW-DF2": -1.44, "r²SCAN+rVV10": -1.86, "optB88-vdW": -1.37, "RPBE": -1.25}}, {"step": "NbI4* → NbI3* + I*", "rev-vdW-DF2": [-0.39, 0.19, 10.5, 10.8, 11.1], "r²SCAN+rVV10": [-0.34, 0.26, 9.7, 10.2, 10.6], "optB88-vdW": [-0.45, 0.19, 10.5, 10.9, 11.1], "RPBE": [-0.63, 0.19, 10.4, 10.8, 11.1], "bonds_at_the_saddle": "Nb–I 3.90 Å", "log10_prefactor": 12.5}, {"step": "NbI3* → NbI2* + I*", "rev-vdW-DF2": [-0.28, 0.22, 10.3, 10.7, 11.0], "r²SCAN+rVV10": [-0.14, 0.41, 8.3, 9.1, 9.6], "optB88-vdW": [-0.19, 0.25, 10.0, 10.5, 10.8], "RPBE": [0.03, 0.17, 10.8, 11.1, 11.3], "bonds_at_the_saddle": "Nb–I 3.44 Å", "log10_prefactor": 12.6}, {"step": "NbI2* → NbI* + I*", "rev-vdW-DF2": [0.16, 0.41, 8.4, 9.2, 9.7], "r²SCAN+rVV10": [0.03, 0.34, 9.2, 9.8, 10.2], "optB88-vdW": [0.14, 0.37, 8.8, 9.5, 10.0], "RPBE": [-0.37, 0.0, 13.0, 13.1, 13.1], "bonds_at_the_saddle": "Nb–I 3.42 Å", "log10_prefactor": 12.8}, {"step": "NbI* → Nb* + I*", "rev-vdW-DF2": [0.63, 0.78, 4.1, 5.5, 6.5], "r²SCAN+rVV10": [0.43, 0.81, 3.8, 5.3, 6.3], "optB88-vdW": [0.68, 0.83, 3.6, 5.1, 6.2], "RPBE": [0.87, 0.96, 2.1, 3.9, 5.2], "bonds_at_the_saddle": "Nb–I 3.80 Å", "log10_prefactor": 12.4}, {"step": "Si* + I* → SiI*", "times": "5/4", "rev-vdW-DF2": [0.25, 0.67, 5.3, 6.6, 7.4], "r²SCAN+rVV10": [0.26, 0.77, 4.2, 5.6, 6.7], "optB88-vdW": [0.29, 0.73, 4.6, 6.0, 7.0], "RPBE": [0.15, 0.71, 4.9, 6.2, 7.1], "bonds_at_the_saddle": "Si–I 2.62 Å", "log10_prefactor": 12.4}, {"step": "SiI* + I* → SiI2*", "times": "5/4", "rev-vdW-DF2": [0.95, 1.02, 2.0, 3.9, 5.3], "r²SCAN+rVV10": [0.89, 1.15, 0.7, 2.8, 4.3], "optB88-vdW": [0.92, 0.96, 2.7, 4.5, 5.8], "RPBE": [0.94, 0.99, 2.4, 4.2, 5.5], "bonds_at_the_saddle": "I–Si 2.88 Å", "log10_prefactor": 12.9}, {"step": "SiI2* + I* → SiI3*", "times": "5/4", "rev-vdW-DF2": [0.62, 0.68, 5.3, 6.6, 7.5], "r²SCAN+rVV10": [0.92, 0.98, 2.1, 4.0, 5.3], "optB88-vdW": [0.49, 0.56, 6.6, 7.7, 8.4], "RPBE": [0.54, 0.63, 5.9, 7.1, 7.9], "bonds_at_the_saddle": "I–Si 3.25 Å", "log10_prefactor": 12.6}, {"step": "SiI3* + I* → SiI4*, with no saddle by assumption", "times": "5/4", "note": "Many starts of SiI4* fell apart as they relaxed on the learned potential PET-MAD, so the simulation lets it split and rejoin with no saddle, beside any path that has one. DFT didn't test that.", "reaction_energy_eV": {"rev-vdW-DF2": 1.67, "r²SCAN+rVV10": 1.73, "optB88-vdW": 1.58, "RPBE": 1.37}}, {"step": "SiI4* → SiI4(g)", "times": "5/4", "rev-vdW-DF2": [0.94, 0.94, 7.5, 9.0, 10.1], "r²SCAN+rVV10": [0.85, 0.85, 8.4, 9.8, 10.7], "optB88-vdW": [0.99, 0.99, 7.0, 8.6, 9.7], "RPBE": [-0.3, 0.0, 13.0, 13.1, 13.1], "log10_prefactor": 17.3}, {"step": "Nb* → Nb(s)", "reaction_energy_eV": {"rev-vdW-DF2": -0.3, "r²SCAN+rVV10": 0.05, "optB88-vdW": -0.34, "RPBE": -0.16}}, {"step": "1/2 Nb(s) + Si* → 1/2 NbSi2(s)", "times": "2", "reaction_energy_eV": {"rev-vdW-DF2": -0.68, "r²SCAN+rVV10": -0.78, "optB88-vdW": -0.56, "RPBE": -0.66}}]}, {"dose": "SiH3N(CH3)2", "sum": "13/4 SiH3N(CH3)2(g) → 13/4 CH3NCH2(g) + 13/2 H2(g) + 13/4 Si*", "steps": [{"step": "SiH3N(CH3)2(g) → SiH3N(CH3)2*", "times": "13/4", "rev-vdW-DF2": [-1.71, 0.0, 5.0, 4.9, 4.9], "r²SCAN+rVV10": [-1.84, 0.0, 5.0, 4.9, 4.9], "optB88-vdW": [-1.52, 0.0, 5.0, 4.9, 4.9], "RPBE": [-0.55, 0.0, 4.3, 3.5, 2.9]}, {"step": "SiH3N(CH3)2* → SiH2N(CH3)2* + H*", "times": "13/4", "rev-vdW-DF2": [-0.46, 0.06, 13.0, 13.0, 13.1], "r²SCAN+rVV10": [-0.53, 0.06, 13.0, 13.1, 13.1], "optB88-vdW": [-0.55, 0.08, 12.8, 12.9, 13.0], "RPBE": [-0.49, 0.08, 12.8, 12.9, 13.0], "bonds_at_the_saddle": "Si–H 2.06 Å", "log10_prefactor": 13.6}, {"step": "SiH2N(CH3)2* → SiHN(CH3)2* + H*", "times": "13/4", "rev-vdW-DF2": [-0.19, 0.31, 10.5, 11.0, 11.3], "r²SCAN+rVV10": [-0.18, 0.37, 9.8, 10.4, 10.8], "optB88-vdW": [-0.05, 0.45, 9.0, 9.7, 10.2], "RPBE": [-0.05, 0.43, 9.2, 9.9, 10.4], "bonds_at_the_saddle": "Si–H 2.19 Å", "log10_prefactor": 13.7}, {"step": "SiHN(CH3)2* → N(CH3)2* + SiH*", "times": "13/4", "rev-vdW-DF2": [-0.43, 0.3, 10.0, 10.6, 10.9], "r²SCAN+rVV10": [-0.48, 0.33, 9.7, 10.3, 10.7], "optB88-vdW": [-0.43, 0.28, 10.3, 10.8, 11.1], "RPBE": [-0.39, 0.25, 10.6, 11.0, 11.3], "bonds_at_the_saddle": "N–Si 2.49 Å", "log10_prefactor": 13.2}, {"step": "N(CH3)2* → CH3NCH2* + H*", "times": "13/4", "rev-vdW-DF2": [0.27, 1.36, 0.0, 2.3, 3.9], "r²SCAN+rVV10": [0.28, 1.52, -1.8, 0.8, 2.6], "optB88-vdW": [0.28, 1.45, -1.0, 1.4, 3.1], "RPBE": [0.38, 1.46, -1.1, 1.4, 3.1], "bonds_at_the_saddle": "C–H 1.50 Å", "log10_prefactor": 14.2}, {"step": "CH3NCH2* → CH3NCH2(g)", "times": "13/4", "rev-vdW-DF2": [1.84, 1.84, -0.5, 2.7, 5.0], "r²SCAN+rVV10": [1.97, 1.97, -1.9, 1.6, 4.0], "optB88-vdW": [1.84, 1.84, -0.5, 2.7, 5.0], "RPBE": [0.87, 0.87, 9.8, 11.3, 12.3], "log10_prefactor": 18.9}, {"step": "SiH* → Si* + H*", "times": "13/4", "rev-vdW-DF2": [0.01, 0.75, 6.1, 7.4, 8.3], "r²SCAN+rVV10": [0.0, 0.91, 4.4, 6.0, 7.1], "optB88-vdW": [-0.05, 0.79, 5.7, 7.1, 8.1], "RPBE": [0.01, 0.77, 5.9, 7.2, 8.2], "bonds_at_the_saddle": "Si–H 1.95 Å", "log10_prefactor": 14.0}, {"step": "2 H* → H2*", "times": "13/2", "note": "Its top is the highest of several saddles.", "rev-vdW-DF2": [0.68, 1.35, -0.7, 1.9, 3.7], "r²SCAN+rVV10": [0.78, 1.51, -2.5, 0.4, 2.5], "optB88-vdW": [0.68, 1.31, -0.3, 2.2, 4.0], "RPBE": [0.61, 1.27, 0.1, 2.6, 4.3], "bonds_at_the_saddle": "H–H 0.77 Å", "log10_prefactor": 13.7}, {"step": "H2* → H2(g)", "times": "13/2", "rev-vdW-DF2": [0.23, 0.23, 13.0, 13.1, 13.1], "r²SCAN+rVV10": [0.3, 0.3, 12.4, 12.8, 13.1], "optB88-vdW": [0.16, 0.16, 13.0, 13.1, 13.1], "RPBE": [0.02, 0.02, 13.0, 13.1, 13.1], "log10_prefactor": 15.1}]}]}, "competing_reactions": {"fastest_steps_of_each_reactant_and_ligand": {"NbI5*": [{"step": "NbI5* → NbI4* + I*", "note": "In DFT further bonds parted beyond its top.", "rev-vdW-DF2": [-1.44, 0.07, 12.0, 12.1, 12.2], "r²SCAN+rVV10": [-1.86, 0.05, 12.1, 12.2, 12.3], "optB88-vdW": [-1.37, 0.08, 11.8, 12.0, 12.1], "RPBE": [-1.25, 0.29, 9.6, 10.2, 10.5], "bonds_at_the_saddle": "Nb–I 3.54 Å", "log10_prefactor": 12.7}, {"step": "NbI5* + Si* → NbI4* + SiI*", "note": "Its top isn't a converged saddle, but is held where a learned potential's was.", "rev-vdW-DF2": [-1.19, 0.6, 6.4, 7.5, 8.3], "r²SCAN+rVV10": [-1.6, 0.66, 5.7, 7.0, 7.8], "optB88-vdW": [-1.08, 0.6, 6.4, 7.5, 8.3], "RPBE": [-1.1, 0.83, 3.9, 5.5, 6.5], "log10_prefactor": 12.8}, {"step": "NbI5* + SiH3* → NbI4* + SiH3I*", "note": "Its top isn't a converged saddle, but is held where a learned potential's was.", "rev-vdW-DF2": [0.0, 0.83, 4.0, 5.5, 6.6], "r²SCAN+rVV10": [-0.31, 0.84, 3.9, 5.4, 6.5], "optB88-vdW": [-0.02, 0.94, 2.9, 4.6, 5.8], "RPBE": [-0.04, 1.16, 0.5, 2.6, 4.1], "log10_prefactor": 12.8}, {"step": "NbI5* → NbI5(g)", "rev-vdW-DF2": [3.54, 3.54, -18.7, -12.3, -7.9], "r²SCAN+rVV10": [3.62, 3.62, -19.5, -13.0, -8.4], "optB88-vdW": [3.32, 3.32, -16.3, -10.4, -6.2], "RPBE": [1.53, 1.53, 2.8, 5.4, 7.2], "log10_prefactor": 18.8}], "SiH3N(CH3)2*": [{"step": "SiH3N(CH3)2* → SiH2N(CH3)2* + H*", "values": "as above"}, {"step": "SiH3N(CH3)2* → N(CH3)2* + SiH3*", "rev-vdW-DF2": [-0.28, 0.31, 10.2, 10.7, 11.0], "r²SCAN+rVV10": [-0.3, 0.38, 9.4, 10.0, 10.5], "optB88-vdW": [-0.41, 0.31, 10.1, 10.7, 11.0], "RPBE": [-0.23, 0.35, 9.8, 10.3, 10.7], "bonds_at_the_saddle": "N–Si 2.53 Å", "log10_prefactor": 13.4}, {"step": "SiH3N(CH3)2* → SiH3N(CH3)2(g)", "rev-vdW-DF2": [1.71, 1.71, 1.3, 4.4, 6.5], "r²SCAN+rVV10": [1.84, 1.84, -0.1, 3.2, 5.5], "optB88-vdW": [1.52, 1.52, 3.3, 6.0, 7.9], "RPBE": [0.55, 0.55, 13.0, 13.1, 13.1], "log10_prefactor": 19.4}]}, "the_precursor_alone": {"about": "One dose and purge of the precursor on the clean face at 400 °C, in rev-vdW-DF2's simulation.", "gases_given_off_less_taken_up_per_nm2": {"NbI4(g)": 940, "NbI5(g)": -940, "I(g)": 870, "SiI4(g)": 10, "I2(g)": 0.17}, "left_on_each_nm2": {"I*": 5.4}, "doubt": "For its gases to leave at 400 °C, the model's crowding has to weaken their binding: NbI4's by at least 1.5 eV. On a real face they may stay, or react in another way.", "one_of_its_routes": "NbI5(g) → NbI4(g) + I(g)", "steps": [{"step": "NbI5(g) → NbI5*", "values": "as above"}, {"step": "NbI5* → NbI4* + I*, with no saddle by assumption", "values": "as above"}, {"step": "NbI4* → NbI4(g)", "rev-vdW-DF2": [4.17, 4.17, -25.0, -17.5, -12.2], "r²SCAN+rVV10": [4.41, 4.41, -27.6, -19.6, -14.0], "optB88-vdW": [3.91, 3.91, -22.3, -15.2, -10.3], "RPBE": [2.09, 2.09, -2.8, 0.8, 3.4], "log10_prefactor": 19.2}, {"step": "I* → I(g)", "rev-vdW-DF2": [2.82, 2.82, -15.5, -10.4, -6.7], "r²SCAN+rVV10": [2.89, 2.89, -16.3, -11.0, -7.3], "optB88-vdW": [2.77, 2.77, -15.0, -9.9, -6.4], "RPBE": [2.25, 2.25, -9.5, -5.4, -2.5], "log10_prefactor": 14.4}]}, "by_thermodynamics": {"NbI5": {"reaction": "1.321 NbSi2(s) + NbI5(g) → 0.4643 Nb5Si3(s) + 5/4 SiI4(g)", "electronic energy, and free energy at 200, 300 and 400 °C with each gas at 1 bar, in eV": {"rev-vdW-DF2": [-0.12, -0.29, -0.32, -0.35], "r²SCAN+rVV10": [-0.27, -0.43, -0.46, -0.5], "optB88-vdW": [-0.13, -0.3, -0.33, -0.36], "RPBE": [-0.25, -0.42, -0.45, -0.48]}}, "SiH3N(CH3)2": {"reaction": "7/12 NbSi2(s) + SiH3N(CH3)2(g) → 1/4 Si3N4(s) + 7/12 NbC(s) + 17/12 SiC(s) + 9/2 H2(g)", "electronic energy, and free energy at 200, 300 and 400 °C with each gas at 1 bar, in eV": {"rev-vdW-DF2": [-1.66, -3.95, -4.28, -4.62], "r²SCAN+rVV10": [-1.75, -4.05, -4.38, -4.72], "optB88-vdW": [-1.89, -4.18, -4.51, -4.85], "RPBE": [-0.48, -2.78, -3.11, -3.45]}}}, "decomposition_in_the_gas": {"method": "Single points in Gaussian bases in our DFT code, on PBE0-D3(BJ) structures, for the single steps that a search with the learned potential OrbMol-v2 found likeliest. Saddles have transition-state theory's rates, and bonds that break without one a ceiling, from rejoining at every collision. The rates are for 10 Pa of the vapour in 100 Pa of N2, and are forward ones alone, so less is lost where the products rejoin. Surfaces, chains and routes of several steps aren't counted, and can be far faster. Against 5 measured rates of silanes' and aluminium alkyls' eliminations at high pressure, the rates were off by a mean factor of 18.1 in ωB97M-V, 19.8 in PBE0-D3(BJ) and 86.0 in r²SCAN-D4. As free-energy barriers, in ωB97M-V, 8 differences between them of over 0.2 eV (0.68 on average) were 29% off, and 100% had the right sign. So ωB97M-V missed our pass mark (tenfold, with differences under 50% off and 85% right in sign). No transition metal's rate was checked, nor the slowing at low pressure. These rates aren't in the simulation.", "NbI5": {"fastest_at_400_°C": "NbI5 → NbI4 + I", "doubts": ["Some of these results are doubtful; see the notes after them."], "log10 of a ceiling on the calculated channels' forward rate per second at 200, 300 and 400 °C": {"ωB97M-V": [3.8, 4.8, 5.5], "PBE0-D3(BJ)": [0.9, 2.7, 3.9], "r²SCAN-D4": [0.4, 2.3, 3.6], "ωB97M(2)": [0.5, 2.4, 3.6], "CCSD(T)": [1.1, 2.9, 4.0]}, "notes_on_the_results": {"doubts": ["ωB97M-V's energy of NbI5 → NbI4 + I is 37 kJ/mol below CCSD(T)'s 159 (both electronic), so the main value is unsure."]}}, "SiH3N(CH3)2": {"fastest_at_400_°C": "SiH3N(CH3)2 → SiHN(CH3)2 + H2", "log10 of the calculated channels' forward rate per second at 200, 300 and 400 °C": {"ωB97M-V": [-14.8, -9.8, -6.3], "PBE0-D3(BJ)": [-13.4, -8.7, -5.3], "r²SCAN-D4": [-12.9, -8.3, -4.9], "ωB97M(2)": [-15.8, -10.6, -7.0], "CCSD(T)": [-15.0, -10.0, -6.5]}}}}, "simulated_growth": {"about": "Simulated every 25 °C. Growth is the metal's atoms a nm² in the last cycle, and counts from 0.15. It's unlimited, as in chemical vapour deposition, if it's over 30 or if a dose of the precursor by itself still deposits over a quarter as much after 200 to 1,900 s of it, on the shared steps, which lack any traps or routes that this cycle's add. That deposit may then still be changing, by tenfold or more. What one reactant deposits otherwise is named at about that share, and etching is a net loss of the metal. Such rates assume an endless supply of gas. Self-limited growth needn't be saturated, since the cycle may clear the residues that stop a reactant by itself. A window is where growth is self-limited, the metal's share of the deposit is within 9 at.% of the film's, the precursor doesn't go on depositing with its residues, and no foreign solid is named. One is named only if it's favoured at the end of every dose (in unlimited growth, of the precursor's), among the elements and the incomplete set of compounds, nearly all binary, that were calculated. The face also has to hold over one atom a nm² of each of its foreign elements, even if only in whole ligands, so a solid may be favoured within a window too. Of several, the one that gains most for each of its atoms is named, though another may be more stable. All four functionals put every checked deposition from a halide, a carbonyl or RuO4 too far uphill, by about half of its enthalpy's mean size, so a lack of growth, or etching, may be false even where they agree.", "doubt": "NbI4 leaves as fast as its vapour pressure in the model allows at 75 and 125 °C in rev-vdW-DF2; 75 to 100 °C in r²SCAN+rVV10; 125 to 175 °C in optB88-vdW. That rate is an upper bound, and the pressure can be several powers of ten off, so any etching, onset or end of growth there is unsure. In rev-vdW-DF2 NbI5's dose is over 10,000 times its vapour pressure at 50 to 75 °C, so it would probably just condense there. The model doesn't let it, so any growth there may be false. In rev-vdW-DF2 at 225 to 400 °C a dose converts or removes nearly all of the main solid in the one layer within reach, so with a deeper reach it might go on. Near or below the simulated amounts of I*, NH*, N* and Si*, DFT's layers rebuild the face or react, so their saturation is unsure, and a real face may go on reacting.", "rev-vdW-DF2": {"outcomes": {"50 °C": "no growth of NbSi2", "75 °C": "no growth of NbSi2, with solid NbN favoured", "100 °C": "no growth of NbSi2, with solid Si3N4 favoured", "125 °C": "no growth of NbSi2, with solid NbN favoured", "150 °C": "etching, with solid NbN favoured", "175 to 200 °C": "no growth of NbSi2, with solid Si3N4 favoured", "225 to 650 °C": "etching, with solid C favoured; a dose converts or removes nearly all of the main solid within reach, so the amounts may depend on that assumed depth"}, "°C": [100, 150, 200, 250, 350, 400], "Nb in a cycle": [0, -0.79, -0.077, -5.0, -5.0, -5.0, -5.0], "Si in a cycle": [0.011, -1.6, -0.15, -10, -10, -10, -10], "Nb from the precursor alone": ["etches all within reach", "etches all within reach", "etches all within reach", "etches all within reach", "etches all within reach", "etches all within reach", "etches all within reach"], "still_changing_in_the_last_cycle": "175 to 200 °C", "at_200_°C_where_the_cycles_give_no_growth": {"left_on_each_nm2": {"N*": 12, "I*": 6.2}}}, "r²SCAN+rVV10": {"outcomes": {"50 to 75 °C": "no growth of NbSi2", "100 to 125 °C": "no growth of NbSi2, with solid NbN favoured", "150 to 175 °C": "etching, with solid NbN favoured", "200 °C": "etching, with solid NbN favoured; a dose converts or removes nearly all of the main solid within reach, so the amounts may depend on that assumed depth", "225 °C": "no growth of NbSi2, with solid Si3N4 favoured", "250 °C": "etching, with solid Si3N4 favoured", "275 °C": "etching; a dose converts or removes nearly all of the main solid within reach, so the amounts may depend on that assumed depth", "300 to 650 °C": "etching, with solid C favoured; a dose converts or removes nearly all of the main solid within reach, so the amounts may depend on that assumed depth"}, "°C": [100, 150, 200, 250, 350, 400], "Nb in a cycle": [0, -0.64, -5.0, -5.0, -5.0], "Si in a cycle": [0, -1.4, -10, -10, -10], "Nb from the precursor alone": [0, "etches all within reach", "etches all within reach", "etches all within reach", "etches all within reach", "etches all within reach", "etches all within reach"], "still_changing_in_the_last_cycle": "225 to 250 °C", "where_the_film_loses_almost_only_Si,_which_can't_last": "75 °C", "at_225_°C_where_the_cycles_give_no_growth": {"left_on_each_nm2": {"N*": 13, "I*": 6.2}}}, "optB88-vdW": {"outcomes": {"50 °C": "no growth of NbSi2", "75 °C": "no growth of NbSi2, with solid Si3N4 favoured", "100 to 150 °C": "no growth of NbSi2, with solid C favoured", "175 °C": "etching, with solid C favoured", "200 °C": "etching, with solid Si3N4 favoured", "225 °C": "etching, with solid Si3N4 favoured; a dose converts or removes nearly all of the main solid within reach, so the amounts may depend on that assumed depth", "250 to 650 °C": "etching, with solid C favoured; a dose converts or removes nearly all of the main solid within reach, so the amounts may depend on that assumed depth"}, "°C": [100, 150, 200, 250, 350, 400], "Nb in a cycle": [0, 0, -0.73, -5.0, -5.0, -5.0, -5.0], "Si in a cycle": [0.0082, 0, -1.5, -10, -10, -10, -10], "Nb from the precursor alone": [0, "etches all within reach", "etches all within reach", "etches all within reach", "etches all within reach", "etches all within reach", "etches all within reach"], "still_changing_in_the_last_cycle": "150 °C", "at_150_°C_where_the_cycles_give_no_growth": {"left_on_each_nm2": {"N(CH3)2*": 4.7, "SiN(CH3)2*": 4.5}, "most_limiting_step": "N(CH3)2* → CH3NCH2* + H*, in the dose and purge of SiH3N(CH3)2. Its barrier on the bare face is 1.45 eV. Made ten times faster both ways, it raises the growth a few cycles later from -2.7e-05 to 0.065, the most of 44 tried that pile up no residue. Over the last 20 of 200 more cycles the mean growth is 0.062 with that haste, and -2.8e-05 without."}}, "RPBE": {"outcomes": {"50 °C": "no growth of NbSi2", "75 to 125 °C": "no growth of NbSi2, with solid Si3N4 favoured", "150 °C": "etching, with solid Si3N4 favoured", "175 to 650 °C": "etching; a dose converts or removes nearly all of the main solid within reach, so the amounts may depend on that assumed depth"}, "°C": [100, 150, 200, 250, 350, 400], "Nb in a cycle": [-0.041, -0.53, -5.0, -5.0, -5.0, -5.0, -5.0], "Si in a cycle": [-1.1, -10, -10, -10, -10, -10], "Nb from the precursor alone": ["etches all within reach", "etches all within reach", "etches all within reach", "etches all within reach", "etches all within reach", "etches all within reach", "etches all within reach"], "still_changing_in_the_last_cycle": "75 to 100 °C", "at_125_°C_where_the_cycles_give_no_growth": {"left_on_each_nm2": {"SiN(CH3)2*": 4.5, "N(CH3)2*": 3.5, "I*": 1.3, "H*": 0.23}}}, "rev-vdW-DF2, if every adsorbate crowds every other": {"50 °C": "no growth of NbSi2", "75 to 100 °C": "no growth of NbSi2, with solid Si3N4 favoured", "125 °C": "no growth of NbSi2, with solid NbI4 favoured", "150 °C": "no growth of NbSi2, with solid Nb3I8 favoured", "175 to 250 °C": "no growth of NbSi2, with solid Si3N4 favoured", "275 to 300 °C": "etching, with solid Si3N4 favoured; a dose converts or removes nearly all of the main solid within reach, so the amounts may depend on that assumed depth", "325 to 650 °C": "etching; a dose converts or removes nearly all of the main solid within reach, so the amounts may depend on that assumed depth"}, "rev-vdW-DF2, if a metal atom can join or leave the film with one halogen, as at a kink": {"75 °C": "no growth of NbSi2, with solid NbN favoured", "100 °C": "no growth of NbSi2, with solid Si3N4 favoured", "125 °C": "etching, with solid Si3N4 favoured", "150 °C": "etching, with solid C favoured; a dose converts or removes nearly all of the main solid within reach, so the amounts may depend on that assumed depth", "175 °C": "no growth of NbSi2, with solid Si3N4 favoured", "200 °C": "etching, with solid Si3N4 favoured; a dose converts or removes nearly all of the main solid within reach, so the amounts may depend on that assumed depth", "225 to 650 °C": "etching, with solid C favoured; a dose converts or removes nearly all of the main solid within reach, so the amounts may depend on that assumed depth"}}, "one_simulated_cycle": {"about": "Cycle 6 of rev-vdW-DF2's simulation at 400 °C, on each nm². Only the largest amounts are given.", "doses": [{"dose": "NbI5", "gases_given_off_less_taken_up": {"NbI4(g)": 940, "NbI5(g)": -930, "I(g)": 820, "SiI4(g)": 21, "SiI2(g)": 4.0, "C2H2(g)": 1.2, "I2(g)": 0.12}, "left_after_its_purge": {"I*": 2.6, "C2*": 2.0}, "change_in_solids": {"NbSi2(s)": -5.0}}, {"dose": "SiH3N(CH3)2", "gases_given_off_less_taken_up": {"H2(g)": 40, "SiH3N(CH3)2(g)": -16, "CH3NCH2(g)": 9.2, "HCN(g)": 6.6, "SiI2(g)": 1.2, "C2H2(g)": 1.2, "HN(CH3)2(g)": 0.69}, "left_after_its_purge": {"Si*": 15, "CHC*": 2.4, "C2*": 0.8, "I*": 0.094}, "change_in_solids": {}}]}, "simulated_window_up_to_400_°C": {"rev-vdW-DF2": "none", "r²SCAN+rVV10": "none", "optB88-vdW": "none", "RPBE": "none", "agreement": "No functional has one.", "rev-vdW-DF2, if every adsorbate crowds every other": "none", "rev-vdW-DF2, if a metal atom can join or leave the film with one halogen, as at a kink": "none"}}